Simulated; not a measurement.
{"formula": "MoRh2Zn", "space_group": "P4/mmm", "property": "plasma frequency and Fermi velocity", "method": {"name": "r²SCAN", "program": "The DFT code and BoltzTraP2 26.3.1", "known_error": "In our tests on 28 metals, its plasma frequencies missed the measured ones by 13% in the median and were mostly too high, most of all in the magnets Fe and FeSn, at 1.7 and 2.6 times the measured."}, "notes": ["BoltzTraP2 interpolated the bands from 355 irreducible k-points. The sums over the Fermi surface are at 300 K, without spin–orbit coupling. The plasma frequency is Drude's, unscreened. All electrons are taken to have one mean free path λ, which isn't calculated. Correlations that make electrons heavier are left out."], "structure": {"cell": {"a": 2.808, "c": 7.069}, "sites": [["Mo", "1a", 0, 0, 0], ["Rh", "2h", 0.5, 0.5, 0.2568], ["Zn", "1b", 0, 0, 0.5]], "relaxed_in": "r²SCAN", "starting_structure": "a calculated one from the Alexandria database"}, "values": {"plasma_frequency_eV": 6.42, "rms_fermi_velocity_1e5_m_per_s": 6.27, "resistivity_times_mean_free_path_1e-16_ohm_m2": 7.77, "lowest_plasma_frequency_eV": 6.04, "highest_plasma_frequency_eV": 6.6, "resistivity_times_mean_free_path_along_best_axis_1e-16_ohm_m2": 7.25, "resistivity_times_mean_free_path_along_worst_axis_1e-16_ohm_m2": 9.08}, "ground_state": {"method": "r²SCAN", "program": "dft", "energy_above_hull_meV_per_atom": 0, "magnetic_order": "none"}, "notes_on_the_results": {"notes": ["The plasma frequency is 6.60 eV in the ab plane and 6.04 along c, with a root mean square of 6.42. On their own k-mesh, these sums have 0.56 states per eV and atom at the Fermi level.", "The resistivity times λ is 7.25 × 10⁻¹⁶ Ω m² in the ab plane and 9.08 along c, with a harmonic mean of 7.77."]}, "run_times": {"this_property": ["r²SCAN single point with band energies, 3 runs (4 atoms, 768 k-points): from 11 s (bands at 140 k-points) to 13 s (bands at 355 k-points) on 4 vCPUs (AMD EPYC), summing to 35 s.", "BoltzTraP2, band interpolation and Boltzmann transport, 2 runs (4 atoms, 7 bands): 20 s (355 irreducible k-points) and 22 s (140 irreducible k-points) on 4 vCPUs (AMD EPYC).", "Together these used 5.1 vCPU-minutes."]}}